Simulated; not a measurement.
{"formula": "Sr3CdPdO6", "space_group": "R-3c", "property": "refractive index and optical absorption", "method": {"name": "r²SCAN by independent particles, moved to HSE06's gap, without excitons, local fields, phonons or spin–orbit coupling", "program": "dft", "known_error": "In our tests on 54 crystals with direct gaps over 1.2 eV, it missed the refractive index measured below the gap by 3% on average, while Abbe numbers were about a quarter too high, and absorption near the edge was often only half the measured."}, "notes": ["If this gap lies between the filled and the empty d levels of Pd, excitations within that shell can absorb light far below it.", "The onsets share the error of HSE06's gap. We have no test on such crystals, and in our tests on nine compounds of Pd, Pt or Ir without moments, none an oxide, fluoride or chloride, HSE06 missed the measured gap by 0.3 eV on average, either way.", "Coordinates of k are in the reciprocal axes of the conventional cell.", "The remaining notes are on the crystal's structure and ground state.", "The gap of an oxide of Zn, Cd, In or tetravalent Sn in r²SCAN is often half the real one."], "values": {"refractive_index_at_long_wavelengths": 2.13, "electronic_permittivity": 4.54, "refractive_index_at_589_nm": 2.21, "refractive_index_at_589_nm_by_polarisation": {"across c": 2.18, "along c": 2.28}, "birefringence_at_long_wavelengths": 0.085, "birefringence_at_589_nm": 0.096, "abbe_number": 18, "onset_of_direct_absorption_at_1_per_μm_eV": 3.72, "onset_above_band_gap_eV": 0.19, "onset_of_direct_absorption_at_10_per_μm_eV": 3.98, "direct_absorption_at_589_nm_per_μm": 0, "efficiency_of_an_ideal_solar_cell_0.5_μm_thick_by_direct_absorption_percent": 0.5}, "structure": {"cell": {"a": 9.637, "c": 11.576}, "sites": [["Sr", "18e", 0.3649, 0, 0.25], ["Cd", "6a", 0, 0, 0.25], ["Pd", "6b", 0, 0, 0], ["O", "36f", 0.0227, 0.1788, 0.395]], "relaxed_in": "r²SCAN", "starting_structure": "a guess, made by putting other elements into another crystal's structure, and relaxing or resizing it with learned potentials"}, "ground_state": {"method": "r²SCAN", "program": "dft", "energy_above_hull_meV_per_atom": 0, "magnetic_order": "none"}, "notes_on_the_results": {"notes": ["Every transition is moved up by 1.30 eV, which makes the least direct gap 3.61 eV, as in HSE06. The band gap in HSE06 is 3.52 eV, and without phonons nothing is absorbed between the two.", "The transition across r²SCAN's least direct gap, at the zone-boundary point k = (0.5, 0.5, 0), is forbidden or nearly so: its Kane energy 2|p|²/m is under 0.01 eV. The first transition at that point whose mean Kane energy is 1 eV or more lies 2.48 eV higher.", "Up to 11 eV, the mean ε₂, smoothed by 0.1 eV, has peaks of 6.1 at 4.8 eV and 9.2 at 6.4 eV."]}, "run_times": {"this_property": ["HSE06 single point (22 atoms, 32 k-points): 26 s on 16 vCPUs (Intel Xeon).", "r²SCAN single point with independent-particle optics (22 atoms, 54 k-points, 211 bands, k·p interpolation between the k-points): 94 s on 4 vCPUs (Intel Xeon).", "r²SCAN single point with independent-particle optics (22 atoms, 54 k-points, 1 k-point for the optics, 72 empty bands): 34 s on 4 vCPUs (Intel Xeon).", "Together these used 15 vCPU-minutes."]}}